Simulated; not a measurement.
{"film": "amorphous In–Zn oxide (In:Zn = 1:3)", "defect": "one added H", "series": "Added H atoms in amorphous In–Zn oxide (In:Zn = 1:3), from site to site", "method": "Plane-wave PAW DFT in our DFT code, at the one k-point (¼, ¼, ¼) and at the film's own fixed lattice. r²SCAN found the structures, with the middle of a smooth cutoff at 330 eV in the searches and then at 540 eV. HSE06, DD-PBE0 and HISS are single points at those structures, at 510 eV. DD-PBE0 has 1/ε∞ = 0.252 of exact exchange, by the film's calculated ε∞, and HISS is a double range-separated hybrid. An even number of electrons was relaxed without spin, and then tested for a lower magnetic state in r²SCAN, but in the hybrids only at saddles with a narrow gap. \"HSE06, relaxed\" is no single point, but has each structure converged again in HSE06. At each charge DFT relaxed starting structures about the site, and for a full shell that stayed there a learned potential proposed more. The lowest form at the site was taken, which needn't be the lowest in the cell. Where hops were searched, it then settled, step by step, into any lower minimum that it reaches with its electrons kept, either over less than 0.2 eV or, if that minimum is no hop away, by a way no higher than its lowest hop. Values are for the settled form unless they say otherwise. H was searched throughout one sphere, of radius 3.5 Å about an O, so its forms lie at different places. At +1 it's a hydroxyl. At −1 it was searched as H⁻ on metal, and separately as a hydroxyl beside two electrons that metals trap within 4.2 Å of the H, and a level takes the lower of those in each method unless it says otherwise. That second search mostly began by drawing two metals together as the O between them made way. It had no learned potential, hops or settling, so how fast its form arises is unknown, and charge 0 wasn't started from it. A formation energy has the Fermi level at the conduction edge, counts O from ½O₂ and H from ½H₂ at rest, and has Kumagai and Oba's correction for a charge's images. A level (q/q′) is the Fermi level at which those charges tie. Levels are counted from the same method's conduction edge in the perfect cell, with its atoms at rest, so a negative one is in the gap and a positive one in the band. That edge is at Γ, from a 2×2×2 mesh. Electrons that spread over more than a quarter of the atoms are the band's, and give no value. Atoms' shares and charges, lengths and harmonic wavenumbers are r²SCAN's. A free energy adds the ideal gas and three modes for each atom that comes or goes, and no other change in the film's vibrations or edges. To see whether the glass itself had relaxed, each full shell's form was undone, with any missing O put back in the best of up to 25 holes. A form one hop away wasn't, and may include such a gain. It's the end of one of the lowest few hops, and others may end lower. In, Ga and Zn count as bonded to O within 2.65, 2.35 and 2.5 Å, and to H within 2.45, 2.2 and 2.25. A bond to O is broken or made if it passes that by 0.15 Å on both sides. Coordinates are in Å from the O, the vacant site, the H or the middle of two H.", "film's_making": "The film is modelled by 7 cubic, periodic and stoichiometric cells of 153 atoms, with no surface and no hydrogen of their own. A learned potential cooled each from a melt, at 30 K/ps from 1,900 to 700 K, at no pressure. Most compositions were cooled more slowly, but those like this one then tend to crystallise. 3 more of this film's cells were dropped for beginning to crystallise. r²SCAN relaxed the cells to zero pressure, though a cube keeps a shear stress of about 1 GPa, and aged them: it put a vacancy (neutral, and +2) or a proton at each O, or a hydride beside each metal atom, relaxed, undid that and relaxed again, and kept any form that was over 0.04 eV lower with no O–O or metal–metal bond. A wider search can still find lower ones. A sputtered or ALD film isn't made so, and its structure may differ.", "known_errors": "At 34 sites r²SCAN's search was repeated with twice the effort and another seed. Of their 60 forms, 49 kept their energy within 0.05 eV. Seven came out lower, by up to 0.4 eV (about 30% of r²SCAN's gap), and four higher, by up to 0.75. Forms in five compositions were relaxed again in cells eight times as large, in r²SCAN at the lower cutoff and with no new search. Some bare vacancies then gave their electrons to the band, and fell by 0.4 to 1.5 eV (30% of r²SCAN's gap or more), so the small cell can hold forms that a film wouldn't. They were all three neutral ones whose filled level lay within 0.3 eV of the conduction edge, three of 13 from there to 0.7, and seven of nine at +1 within 0.6, but none of 13 deeper forms. With electrons kept at the defect, 39 levels moved by 0.05 eV (root mean square; 4% of that gap), and 81 formation energies by 0.06, but 20 others, in which more than five atoms move over 0.5 Å, by 0.18 (15%). At the same structures, 16 r²SCAN levels differed in VASP by 0.04 eV, and 40 formation energies by 0.07 (root mean squares; 3 and 5% of the gap). From each method's conduction edge, 29 levels lay on average 0.57 eV higher in r²SCAN than in the RPA with G₀W₀'s edge, and 0.40 higher in HSE06 (19 and 14% of G₀W₀'s gap). DD-PBE0's and HISS's differed from the RPA's by 2 and 5% of it (root mean squares), though their gaps are 17% wider. Those tests were made before the hydroxyl was searched at −1. With about twice the starts its energy stayed within 0.05 eV at 17 of 24 sites, fell at six, by up to 0.3 eV (about 25% of r²SCAN's gap), and rose at one, by 0.4. A site then also starts from the whole cell's other minima, which lowered about one in eight, by a median of 0.3 eV and up to 1.2. Others may be missed by as much. In cells eight times as large, 20 forms with two electrons trapped beside one H were relaxed again too. Five of the nine whose filled level lay over r²SCAN's conduction edge or within 0.3 eV of it gave them to the band, but none of 11 deeper ones. With their electrons kept, their levels moved by 0.05 eV (root mean square; 3% of r²SCAN's gap). With the hydroxyl, 13 r²SCAN levels differed in VASP by 0.02 eV (2% of the gap), and 11 lay on average 0.57 eV over the RPA's, HSE06's 0.36 over, DD-PBE0's 0.04 under and HISS's 0.06 over (19, 12, 1 and 2% of G₀W₀'s gap). The correction for images puts its whole charge at the H, which by a model of two point charges lowers its level by about 0.02 eV.", "lab_check": "We found no measured thermodynamic level or formation energy of this defect in an amorphous film, so those and their trends with composition are unchecked. r²SCAN and HSE06 make H a shallow donor in crystalline ZnO, In₂O₃ and β-Ga₂O₃, as H or muonium is observed to be, while DD-PBE0 and HISS put its (+1/−1) level 0.3 eV under β-Ga₂O₃'s conduction edge. In dense amorphous InGaZnO₄ each method makes the lowest H⁺ stabler than the lowest H⁻ up to the conduction edge, in all eight cells, and in HSE06 no neutral atom was stable at any of 58 sites, as measured carriers and muons imply. A hydroxyl beside two trapped electrons, which was searched after that check, is stabler than the cell's lowest H⁺ at the edge in one of them in DD-PBE0 and HISS, and in none in r²SCAN or HSE06. With no bar set, H⁻'s filled level there (at the 50 or so sites where it stood out from the valence band) was on average 27% shallower in HSE06 than a measured state that grows with H but may be OH's, and 3 to 6% deeper in HISS and DD-PBE0. Five of hydrogen's harmonic wavenumbers in crystalline ZnO and In₂O₃ were 5.3% from measured ones in r²SCAN (root mean square, with the stretches' anharmonicity taken out), which just misses our bar of 5%. HSE06's gap of amorphous InGaZnO₄ is 21% under measured ones, and DD-PBE0's and HISS's are 8 to 9% over.", "cell": {"atoms": "In18 Zn54 O81", "side_Å": 12.46, "film's_density_g/cm³": 6.03}, "site": "cell 6, site 74, an O that was chosen at random, apart from its cell's others", "cell's_gap_eV": {"r²SCAN": 0.94, "HSE06": 2.08, "DD-PBE0": 2.78, "HISS": 2.96, "HSE06, relaxed": 2.11}, "calculated_static_permittivity_in_the_correction": 13.3, "charges": [{"charge": "+1", "starting_structures": "52, of which 12 went to another place or bonding", "hydrogen_is": "a hydroxyl", "hydrogen": [{"nearest_O_Å": 0.99, "next_O_Å": 1.84, "between_those_O_Å": 2.81, "nearest_O's_metals": "Zn at 2.02 Å (4 O), Zn at 2.06 Å (4 O), In at 2.20 Å (5 O)", "Bader_charge_e": 0.6}], "from_the_chosen_site_Å": 2.92, "film's_change": {"furthest_move": "O by 0.79 Å", "move_over_0.5_Å": "1 O and 1 Zn", "bonds_broken": "1 Zn–O", "bonds_made": "1 Zn–O"}, "atoms_within_3.5_Å_xyz": "H 0.00 0.00 0.00; O 0.46 0.87 -0.12; O -0.76 -1.57 0.57; Zn 0.38 1.45 1.81; O -1.64 -0.02 -1.77; Zn -0.63 1.64 -1.69; Zn -2.46 -0.73 -0.18; Zn 0.82 -2.45 -0.14; In 2.06 0.41 -1.56; O 1.31 -1.54 -1.93; O -1.37 0.78 2.55; Zn -0.49 -1.38 -2.67; In -0.75 -1.33 2.66; O 1.24 -0.03 2.85; O 3.33 0.12 0.18", "H's_wavenumbers_cm⁻¹": [3244, 1117, 934], "formation_energy_eV": {"r²SCAN": -0.84, "HSE06": -0.66, "DD-PBE0": -0.35, "HISS": -0.35, "HSE06, relaxed": -0.65}, "of_which_the_images'_correction_in_r²SCAN_eV": 0.1, "to_add_for_a_free_energy_eV": {"for its H, against 0.05 bar of H₂": {"100 °C": 0.45}}}, {"charge": "0", "searched_without": "any start from the hydroxyl beside trapped electrons, which with one electron may be a form too, and the lowest", "starting_structures": "2, of which 1 trapped their charge elsewhere in the film and 1 gave electrons to the conduction band", "no_form": "r²SCAN found none here, and the hybrids weren't tried."}, {"charge": "−1", "searched_as": "H⁻ on metal", "starting_structures": "45, of which 4 went to another place or bonding and 2 gave electrons to the conduction band", "hydrogen_is": "H on metal", "hydrogen": [{"nearest_O_Å": 2.608, "its_metals": "Zn at 1.56 Å (3 O)", "Bader_charge_e": -0.39}], "from_the_chosen_site_Å": 3.46, "film's_change": {"furthest_move": "O by 1.45 Å", "move_over_0.5_Å": "4 O, 1 In and 2 Zn", "bonds_broken": "1 In–O and 3 Zn–O", "bonds_made": "1 In–O and 2 Zn–O"}, "atoms_within_3.5_Å_xyz": "H 0.00 0.00 0.00; Zn -0.86 -0.65 1.12; Zn 0.94 2.08 -0.63; Zn 1.17 -0.86 -1.87; O -0.65 -1.48 -2.05; O 2.15 0.72 -1.42; Zn -1.40 0.36 -2.32; O 0.22 2.63 1.06; O -0.51 2.11 -2.07; O 0.03 -0.93 2.88; Zn -1.47 2.13 1.80; O -2.37 0.37 2.07; O -2.20 -2.13 0.93; Zn -3.25 0.82 0.30; O -3.11 -0.22 -1.34", "H's_wavenumbers_cm⁻¹": [1749, 608, 383], "highest_filled_Kohn–Sham_level_with_over_8%_on_H,_where_near_or_over_the_valence_edge_eV": {"HSE06": -2.01, "DD-PBE0": -2.72, "HISS": -2.86, "HSE06, relaxed": -2.04}, "formation_energy_eV": {"r²SCAN": 1.36, "HSE06": 1.29, "DD-PBE0": 0.97, "HISS": 0.88, "HSE06, relaxed": 1.26}, "of_which_the_images'_correction_in_r²SCAN_eV": 0.09}, {"charge": "−1", "searched_as": "a hydroxyl beside two trapped electrons", "starting_structures": "91, of which 61 gave electrons to the conduction band, 5 went to another place or bonding and 4 trapped their charge elsewhere in the film", "hydrogen_is": "a hydroxyl", "hydrogen": [{"nearest_O_Å": 0.968, "next_O_Å": 2.61, "between_those_O_Å": 2.98, "nearest_O's_metals": "Zn at 1.99 Å (4 O), In at 2.35 Å (6 O), Zn at 2.42 Å (5 O)", "Bader_charge_e": 0.55}], "trapped_electrons": {"of_the_highest_filled_level": "In with 4 O has 19% (and gains 0.66 e), Zn with 3 O has 12% (and gains 0.27 e)", "closest_of_those_metals": "In–Zn at 2.82 Å, against 3.37 in the perfect film"}, "from_the_chosen_site_Å": 2.6, "film's_change": {"furthest_move": "O by 1.96 Å", "move_over_0.5_Å": "1 O", "bonds_broken": "1 In–O and 1 Zn–O", "bonds_made": "1 In–O"}, "atoms_within_3.5_Å_xyz": "H 0.00 0.00 0.00; O -0.91 -0.26 -0.18; Zn -0.95 -0.74 -2.12; O 1.21 -2.26 0.47; O 1.68 0.59 1.99; Zn -1.77 0.43 1.97; Zn 1.00 -1.24 2.18; In -1.02 -2.49 0.57; O 1.51 2.25 -0.66; O -0.92 -1.32 2.37; In -0.73 2.71 -0.65; O -1.12 2.23 1.45; Zn 2.82 1.37 0.57; Zn 0.62 2.14 2.29; O 0.54 0.04 -3.21; O -1.22 -2.59 -1.58; Zn 1.27 1.68 -2.51; Zn 2.95 -1.69 -0.37", "H's_wavenumbers_cm⁻¹": [3711, 816, 598], "trapped_electrons'_Kohn–Sham_level_eV": {"r²SCAN": 0.33, "HSE06": -0.07, "DD-PBE0": -0.69, "HISS": -0.35, "HSE06, relaxed": -0.31}, "formation_energy_eV": {"r²SCAN": 1.26, "HSE06": 1.18, "DD-PBE0": 0.89, "HISS": 1.17, "HSE06, relaxed": 1.13}, "of_which_the_images'_correction_in_r²SCAN_eV": 0.09, "to_add_for_a_free_energy_eV": {"for its H, against 0.05 bar of H₂": {"100 °C": 0.43}}, "relaxed_at_+1,_in_r²SCAN_at_the_lower_cutoff": {"over_the_form_given_at_+1_eV": -0.21, "film's_furthest_atom_from_its_first_place_Å": 0.51}}], "level_(+1/−1)_from_the_conduction_edge_eV": {"r²SCAN": 1.05, "HSE06": 0.92, "DD-PBE0": 0.62, "HISS": 0.62, "HSE06, relaxed": 0.89}, "that_level_with_each_form_at_−1_eV": {"searched as H⁻ on metal": {"r²SCAN": 1.1, "HSE06": 0.98, "DD-PBE0": 0.66, "HISS": 0.62, "HSE06, relaxed": 0.95}, "searched as a hydroxyl beside two trapped electrons": {"r²SCAN": 1.05, "HSE06": 0.92, "DD-PBE0": 0.62, "HISS": 0.76, "HSE06, relaxed": 0.89}}, "stable_charge_at_the_conduction_edge,_before_any_hop": {"r²SCAN": "+1", "HSE06": "+1", "DD-PBE0": "+1", "HISS": "+1", "HSE06, relaxed": "+1"}, "those_methods_agree_on_it": true, "repeats": [{"method": "Exact exchange with RPA correlation in our DFT code, on r²SCAN's orbitals, with a screening cutoff of 200 eV and at the same k-point and structures. The program warns of so coarse a mesh, but in one InGaZnO₄ cell a 2×2×2 one moved a level and two barriers by under 0.01 eV (about 1% of a barrier). The gap and the edge are G₀W₀'s, on r²SCAN, with a 2×2×2 mesh and a screening cutoff of 100 eV, and the images' correction is r²SCAN's.", "cell's_gap_eV": 2.43, "level_(+1/−1)_with_the_first_form_at_−1,_from_the_conduction_edge_eV": 0.59}], "notes": ["In the first form at −1, the film doesn't go back once the defect is undone, but in r²SCAN stays 0.31 eV over where it began.", "In the second form at −1, in r²SCAN and HSE06, the highest filled level lies over the conduction edge or within 0.3 eV of it, so in a larger cell the band may take its electrons.", "In the second form at −1, the film doesn't go back once the defect is undone, but in r²SCAN stays 0.19 eV over where it began."], "note_on_the_runs": "A run of rough relaxations has up to four, with the time of all and the steps of the longest.", "run_times": ["rough r²SCAN relaxations of a search, in our DFT code, 31 runs (153 to 154 atoms): 47 to 554 s each on 8 vCPUs (AMD EPYC).", "relaxations with a learned potential, and not DFT, 2 runs (154 atoms): 5 to 6 s each on one shared H100.", "rough r²SCAN relaxations of a search, in our DFT code, 25 runs (153 to 154 atoms): 139 to 1,579 s each on 4 vCPUs (AMD EPYC, Intel Xeon).", "r²SCAN relaxation and single point, in our DFT code, 6 runs (153 to 154 atoms): 156 to 479 s each on 8 vCPUs (AMD EPYC, Intel Xeon).", "single points in HSE06, DD-PBE0, HISS, with the search for lower states, in our DFT code, 3 runs (153 to 154 atoms): 34 to 43 s each on one H200.", "HSE06 relaxation and single point, in our DFT code, 3 runs (153 to 154 atoms): 17 to 23 s each on one H200.", "r²SCAN force constants by finite differences, in our DFT code, 3 runs (154 atoms): 218 to 770 s each on 8 vCPUs (AMD EPYC, Intel Xeon).", "the molecule H₂ in each method, in our DFT code (2 atoms): 55 s on one H200.", "single points in HSE06, DD-PBE0, HISS, with the search for lower states, in our DFT code (154 atoms): 43 s on one H100.", "HSE06 relaxation and single point, in our DFT code (154 atoms): 25 s on one H100.", "single point with r²SCAN, then GW, in our DFT code (153 atoms): 32 s on one H200.", "single point with r²SCAN, then the RPA, in our DFT code, 2 runs (154 atoms): 68 to 75 s each on one H200.", "single points in r²SCAN, HSE06, DD-PBE0, HISS, with the search for lower states, in our DFT code (153 atoms): 91 s on one H200.", "single points in HSE06, with the search for lower states, in our DFT code (153 atoms): 29 s on one H200."]}